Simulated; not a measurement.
{"formula": "Ti2Pt2In", "space_group": "P4/mbm", "property": "Bader charges", "method": {"name": "r²SCAN, with Bader's analysis of the density", "program": "our DFT code", "known_error": "In our tests on over 100 crystals, our DFT code's and VASP's mean charges of an element differed by 0.01 e in the median, and by about 0.3 e at most, in perchlorates, where our DFT code's match a calculation with all the electrons."}, "notes": ["A Bader charge is not an oxidation state: in a salt it's usually smaller, and in an alloy it also counts how the atoms share the space.", "Our own script averages the atoms' charges, and gives any maximum of the density on a bond between two like atoms of a non-metal or metalloid to those atoms.", "Electrons between the atoms, as in an electride, count as an atom's unless the density has a maximum there.", "The values leave out spin–orbit coupling."], "structure": {"cell": {"a": 7.386, "c": 3.135}, "sites": [["Ti", "4g", 0.1659, 0.6659, 0], ["Pt", "4h", 0.3688, 0.8688, 0.5], ["In", "2b", 0, 0, 0.5]], "relaxed_in": "r²SCAN", "starting_structure": "a calculated one from the Alexandria database"}, "values": {"mean_charges_e": {"Ti": 1.56, "Pt": -1.62, "In": 0.12}, "mean_basin_volumes_Å3": {"Ti": 9.9, "Pt": 22.8, "In": 20.1}}, "ground_state": {"method": "r²SCAN", "program": "our DFT code", "energy_above_hull_meV_per_atom": 14, "magnetic_order": "none"}, "notes_on_the_results": {"notes": ["The remaining notes are on the crystal's structure and ground state.", "The crystal lies 14 meV per atom above another structure of this formula, one built by analogy with a form of Ti₂Ni₂In, in space group P4_2/mnm."]}, "run_times": {"this_property": ["Our DFT code, r²SCAN single point with Bader charges (10 atoms, 500 k-points): 25 s on 4 vCPUs (AMD EPYC)."]}}